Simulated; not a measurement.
{"formula": "ScGa7N8", "space_group": "Cm", "property": "spin–orbit splittings at the band edges", "method": {"name": "r²SCAN with spin–orbit coupling", "program": "dft", "known_error": "In our tests on 11 semiconductors with no atom heavier than tellurium, r²SCAN's split-off energies were typically 5% under the measured ones (in Carrier and Wei, arXiv:cond-mat/0403409), while its gaps are usually too narrow, and its spin splittings have had only one test against measurement (Sakano et al., arXiv:1205.3005)."}, "notes": ["The bands, and so the gap, were made self-consistent with spin–orbit coupling, with no atom moved.", "The remaining notes are on the crystal's structure and ground state.", "The gap in r²SCAN is typically 20 to 30% too narrow, by our tests."], "structure": {"cell": {"a": 10.434, "b": 6.445, "c": 7.64, "beta": 133}, "sites": [["Sc", "2a", 0, 0, 0], ["Ga", "2a", 0.0884, 0, 0.6671], ["Ga", "2a", 0.504, 0, 0.0043], ["Ga", "2a", 0.5812, 0, 0.6645], ["Ga", "4b", 0.2518, 0.2526, 0.5012], ["Ga", "4b", 0.338, 0.248, 0.1709], ["N", "2a", 0.1984, 0, 0.9997], ["N", "2a", 0.2771, 0, 0.6679], ["N", "2a", 0.6937, 0, 0.0023], ["N", "2a", 0.7623, 0, 0.6538], ["N", "4b", 0.027, 0.2599, 0.1763], ["N", "4b", 0.4406, 0.2518, 0.5021]], "relaxed_in": "r²SCAN", "starting_structure": "an ordered model of a disordered alloy, made by putting other elements into a structure from the Materials Project or the Crystallography Open Database and relaxing it with the learned potential PET-OMat"}, "values": {"r²SCAN_gap_without_the_coupling_eV": 2.57, "r²SCAN_gap_with_the_coupling_eV": 2.57, "valence_top_at": "Γ", "conduction_bottom_at": "Γ", "valence_spin_splitting_meV": 0, "valence_spin_splitting_coefficient_α_eV_Å": 0.08, "conduction_spin_splitting_meV": 0, "conduction_spin_splitting_coefficient_α_eV_Å": "under 0.05"}, "ground_state": {"method": "r²SCAN", "program": "dft", "energy_above_hull_meV_per_atom": 71, "magnetic_order": "none"}, "notes_on_the_results": {"notes": ["Without the coupling, the valence edge at Γ has three levels within 33 meV. With it, the second pair of levels there lies 14 meV lower than the first, and the third 37 meV lower. The closest fit to one threefold level has a split-off energy of 13 meV. That doesn't count as a value, since unrelated levels can fit so small an energy by chance.", "Without the coupling, the conduction edge isn't a threefold level that lies clear of the other bands, so it gets no split-off energy.", "Spins at the valence edge: the band's two branches lie within 1 meV of each other. Near Γ they part by 2αk, with a linear coefficient α of 0.08 eV Å along [0 1 0] and next to nothing across it. The spins mix Rashba's pattern with Dresselhaus's. Their component along any one axis makes up at most 87% of their squared length, with each direction of k weighted by its splitting squared. By the same measure, Rashba's pattern makes up 75%. But the spin–orbit field that splits the branches keeps less to one axis than the spins do, since they follow it more fully along some axes than along others. The field's share, which is the largest α² over the sum of α² along α's three principal axes, is 82%, and counts as the overall share.", "Spins at the conduction edge: the band's two branches lie within 1 meV of each other. Near Γ they have no splitting that is linear in k, or one with a coefficient under 0.05 eV Å."]}, "run_times": {"this_property": ["r²SCAN+SOC single point with band energies (16 atoms, 45 k-points, with a search for the band edges over many further k-points): 44 s on 16 vCPUs (AMD EPYC)."]}}